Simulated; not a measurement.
{"formula": "AlTaO4", "space_group": "C2/m", "property": "lattice thermal conductivity", "of": {"temperature_K": 300}, "method": {"name": "the phonons' Boltzmann equation with three-phonon, four-phonon and isotope scattering, and wave-like tunnelling between branches, on forces from r²SCAN", "program": "The DFT code, phono3py 4.13 and FourPhonon 1.3, with our own scripts for the force constants", "known_error": "In our test of r²SCAN near 300 K on 44 crystals that are bonded in three dimensions, it lay typically 13% above single crystals' measured values and 50% above polycrystals', and one in ten was off by a factor of 2."}, "notes": ["The crystal is taken as perfectly ordered, and any mixing of its elements on one kind of site, as in a solid solution, would usually lower the conductivity, and greatly if their masses differ widely.", "The conductivity is a mean over directions, for the perfect lattice as it is at 0 K, whether or not that survives to this temperature.", "The force constants were fitted to the forces in 118 randomly displaced supercells, with Born charges found by perturbation theory with r²SCAN.", "The strongest bonds set the cubic forces' share, which says little of a loosely held atom.", "The carriers' medians are weighted by the heat that each mode carries, and that of the free path needn't be the product of the other two. These medians follow whichever modes still carry the heat, so more scattering can raise them.", "Branches are counted from the lowest at each wavevector.", "The phonons' mesh has 910 wavevectors, and a listed mode's share of the heat is that of all its equivalent wavevectors together. The modes nearest Γ also stand for the longer waves that the mesh misses, so their shares, and those of the lowest frequencies, depend on the mesh.", "Tunnelling between branches is in the conductivity, and is left out of the shares of the heat and of the medians. Tunnelling isn't calculated again for any figure in grains, with one isotope or without four-phonon scattering.", "The grains' walls are taken to scatter every phonon.", "Wavevectors q are in the reciprocal axes of the conventional cell.", "The values leave out spin–orbit coupling.", "The remaining notes are on the crystal's structure and ground state.", "A real form can lie above another if it is made at high pressure or temperature. DFT can also misrank two forms, as r²SCAN puts rutile above anatase, and hcp Co above bcc.", "In a wide-gap oxide of Ti, V, Nb, Ta, Mo or W, the gap in r²SCAN is typically 0 to 15% below the measured edge of absorption, by our tests."], "structure": {"cell": {"a": 12.131, "b": 3.779, "c": 6.457, "beta": 107.69}, "sites": [["Al", "4i", 0.2009, 0, 0.3208], ["Ta", "4i", 0.1057, 0, 0.7334], ["O", "4i", 0.0576, 0, 0.3646], ["O", "4i", 0.1413, 0, 0.026], ["O", "4i", 0.2623, 0, 0.642], ["O", "4i", 0.3585, 0, 0.2974]], "relaxed_in": "r²SCAN", "starting_structure": "a measured one from the Crystallography Open Database"}, "values": {"conductivity_W_per_m_K": 18, "conductivity_by_axis_W_per_m_K": {"a": 15, "b": 23, "c": 15}, "isotopically_pure_conductivity_W_per_m_K": 18, "conductivity_in_100_nm_grains_W_per_m_K": 8.4, "lattice_thermal_diffusivity_mm2_per_s": 7.2, "isochoric_heat_capacity_MJ_per_m3_K": 2.47, "heat_carriers": {"median_free_path_nm": 100, "median_speed_km_per_s": 3.3, "median_lifetime_ps": 25, "percent_of_heat_capacity_that_carries_half_the_heat": 0.7}, "frequency_below_which_heat_is_carried_cm-1": {"50%": 65, "90%": 160}, "percent_of_heat_by_frequency_cm-1": {"0 to 50": 36, "50 to 100": 36, "100 to 150": 17, "150 to 200": 3, "200 to 250": 2, "250 to 300": 1, "over 300": 4}, "percent_of_heat_by_branch": {"1": 39, "2": 26, "3": 18, "4": 6, "5": 2, "6": 1, "7 to 36": 8}, "modes_that_carry_the_most_heat": [{"branch": 1, "at": "q = (1/5, 0, 0)", "equivalent_wavevectors": 2, "frequency_cm-1": 17, "speed_km_per_s": 3.0, "lifetime_ps": 870, "percent_of_heat": 4.2}, {"branch": 2, "at": "q = (0, 1/13, 0)", "equivalent_wavevectors": 2, "frequency_cm-1": 25, "speed_km_per_s": 3.7, "lifetime_ps": 360, "percent_of_heat": 3.5}, {"branch": 2, "at": "q = (0, 0, 1/7)", "equivalent_wavevectors": 2, "frequency_cm-1": 27, "speed_km_per_s": 3.3, "lifetime_ps": 400, "percent_of_heat": 3.2}, {"branch": 1, "at": "q = (0, 1/13, 0)", "equivalent_wavevectors": 2, "frequency_cm-1": 20, "speed_km_per_s": 3.0, "lifetime_ps": 510, "percent_of_heat": 3.2}, {"branch": 1, "at": "q = (1/5, 0, −1/7)", "equivalent_wavevectors": 2, "frequency_cm-1": 29, "speed_km_per_s": 3.4, "lifetime_ps": 380, "percent_of_heat": 3.1}, {"branch": 1, "at": "q = (0, 1/13, 1/7)", "equivalent_wavevectors": 4, "frequency_cm-1": 34, "speed_km_per_s": 3.3, "lifetime_ps": 160, "percent_of_heat": 2.1}, {"branch": 1, "at": "q = (0, 0, 1/7)", "equivalent_wavevectors": 2, "frequency_cm-1": 25, "speed_km_per_s": 3.1, "lifetime_ps": 240, "percent_of_heat": 1.8}, {"branch": 3, "at": "q = (1/5, 0, 0)", "equivalent_wavevectors": 2, "frequency_cm-1": 40, "speed_km_per_s": 6.8, "lifetime_ps": 69, "percent_of_heat": 1.7}], "heat_capacity_weighted_anharmonic_linewidth_percent_of_frequency": 1.3, "cubic_forces_at_classical_thermal_displacements_percent_of_harmonic": 12, "four_phonon_percent_of_heat_carrying_phonons_scattering": 3, "tunnelling_percent_of_conductivity": 2}, "measured": ["Measured: thermal conductivity 3.9 W/(m K) (polycrystal, 94.5% dense, 298 K, laser flash with DSC heat capacity)."], "ground_state": {"method": "r²SCAN", "program": "dft", "energy_above_hull_meV_per_atom": 7, "magnetic_order": "none"}, "notes_on_the_results": {"notes": ["The conductivity would be 3% higher without four-phonon scattering, and unchanged in the relaxation-time approximation.", "Our own correction for the longest sound waves, which phono3py's mesh samples poorly, gives 15% of the conductivity.", "A separate calculation of its harmonic spectrum, by frozen waves, found no imaginary mode at its own wavevectors.", "The remaining notes are on the crystal's structure and ground state.", "The crystal lies 7 meV per atom above another structure of this formula, a measured one (COD 9004254) in space group Pbcn."]}, "run_times": {"this_property": ["Drawing of randomly displaced supercells: 2 s on 4 vCPUs (AMD EPYC).", "r²SCAN single point, 88 runs: from 8 s (36 atoms, 2×2×2 k-mesh) to 23 s (36 atoms, 18 k-points) on 4 vCPUs (AMD EPYC), summing to 20 min.", "r²SCAN single point, 34 runs (60 atoms): from 6 s (2×2×2 k-mesh) to 11 s (8 k-points) on 16 vCPUs (AMD EPYC), summing to 4.5 min.", "r²SCAN DFPT permittivity and Born charges with their ground state (12 atoms, 72 k-points, further k-points of its own for the field's response): 6 s on 16 vCPUs (AMD EPYC).", "phono3py and FourPhonon, phonon Boltzmann transport with three-phonon scattering and randomly sampled four-phonon processes, after a fit of force constants to given forces (12 atoms, 910 three-phonon q-points): 8.1 min on 16 vCPUs (AMD EPYC).", "Together these used 4.8 vCPU-hours."]}}